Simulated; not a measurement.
{"formula": "Zr2Ni", "space_group": "I4/mcm", "property": "electron–phonon coupling and superconductivity", "method": {"name": "Harmonic phonons and their coupling to the electrons by linear response in r²SCAN, without spin–orbit coupling, and then the isotropic Eliashberg equations, with an assumed μ* of 0.13, the conventional value (arXiv:cond-mat/9604124), which we take at the phonons' root mean square energy", "program": "dft", "known_error": "In our tests on 39 superconductors it gave 0.3 to 5.5 times the measured transition temperature, and typically 1.3 times, on 20 its λ was typically 1.5 times the value inferred from experiment, and a few metals that hardly superconduct, or don't, got transitions of up to 12 K."}, "notes": ["The mesh of phonons stands for a supercell 16 Å wide. The electrons' smearing of 0.4 eV, with which the phonons were calculated, can hide a weak charge-density wave. For the sums over the Fermi surface, the phonons and their coupling were interpolated onto a much denser mesh.", "Spin fluctuations are left out, and if they are strong here they would lower the transition, or remove it.", "In our test, V and two compounds of Ni got three to five times their measured transitions, and other crystals that are rich in V, Cr or Ni may too.", "Our own script gets the gap at 0 K, which is Δ and not 2Δ, from the isotropic transition by Mitrović's fit, the coherence length from that gap, and the penetration depth from λ and the plasma energy, as means over directions for a crystal without defects."], "caution": "Some of these results are doubtful; see the notes after them.", "values": {"electron_phonon_coupling_lambda": 0.77, "lambda_by_the_element_that_moves": {"Zr": 0.58, "Ni": 0.19}, "three_lowest_branches_share_of_lambda_percent": 41, "most_strongly_coupled_share_of_the_zone_that_gives_half_of_lambda_percent": 42, "superconducting_temperature_K": 4.4, "superconducting_temperature_at_other_mu_star_K": {"0.10": 5.8, "0.16": 3.2}, "superconducting_temperature_anisotropic_K": 4.6, "superconducting_temperature_by_mcmillans_formula_K": 4.8, "superconducting_temperature_by_allen_and_dynes_formula_K": 5.0, "superconducting_gap_meV": 0.69, "gap_spread_percent": 42, "london_penetration_depth_nm": 85, "coherence_length_nm": 43, "sommerfeld_coefficient_with_phonon_enhancement_mJ_per_K2_per_mol_of_formula_units": 13, "states_of_both_spins_at_fermi_level_per_eV_per_atom": 1.03, "plasma_energy_eV": 3.1, "root_mean_square_fermi_speed_1e6_m_per_s": 0.25, "coupling_weighted_logarithmic_mean_phonon_energy_meV": 12, "coupling_weighted_root_mean_square_phonon_energy_meV": 15, "lambda_times_mean_square_phonon_energy_meV2": 180, "phonon_energy_below_which_half_of_lambda_lies_meV": 14, "highest_phonon_energy_meV": 26}, "measured": ["The measured superconducting critical temperature is 1.6 K (quoted by Watanabe et al., arXiv:2406.18291, 2024).", "The measured Sommerfeld coefficient is 18 mJ/K² per mole of formula units, at a low temperature, by calorimetry (Fisk et al., Solid State Communications, 1974).", "A measured coefficient includes the enhancement of the electrons' mass by phonons and by spin fluctuations.", "Measured: Sommerfeld coefficient 4.85 mJ/(K²·mol of atoms) (CuAl2 type).", "Measured: superconducting temperature 1.52 K."], "structure": {"cell": {"a": 6.473, "c": 5.246}, "sites": [["Zr", "8h", 0.1644, 0.6644, 0], ["Ni", "4a", 0, 0, 0.25]], "relaxed_in": "r²SCAN", "starting_structure": "a measured one from the Crystallography Open Database"}, "ground_state": {"method": "r²SCAN", "program": "dft", "energy_above_hull_meV_per_atom": 0, "magnetic_order": "none"}, "notes_on_the_results": {"notes": ["The anisotropic transition temperature is from equations that let the gap vary over the Fermi surface, and follow the density of states away from the Fermi level. At a quarter of that temperature, the middle 90% of the states at the Fermi level have gaps of 0.56 to 0.86 meV, a spread of 42% of their mean.", "With an eighth of the points on the mesh for the Fermi surface, λ comes out 11% lower, and the transition 1.2 K lower. That is usually mostly the coarser mesh's own error, and no error bar. The full mesh's density of states is within 3% of the converged one. The phonons' own mesh wasn't refined. The phonons were calculated directly at none of the wavevectors that would double the primitive cell, so an instability there could be missed."]}, "run_times": {"this_property": ["r²SCAN single point, 2 runs (6 atoms): 10 s (96 k-points) and 19 s (768 k-points) on 4 vCPUs (Intel Xeon).", "r²SCAN relaxation (6 atoms, 7×7×7 k-mesh, 3 steps): 7 s on 4 vCPUs (Intel Xeon).", "r²SCAN DFPT electron–phonon coupling with its ground state, Boltzmann resistivity and Eliashberg equations (6 atoms, 6×6×6 k-mesh, 3×3×3 q-mesh, 16×16×16 fine k- and q-mesh): 35 min on 60 vCPUs (Intel Xeon).", "Together these used 35 vCPU-hours."]}}